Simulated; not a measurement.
{"formula": "LaAlO3", "space_group": "R-3c", "property": "vacancy", "of": {"defect": "La vacancy", "charge": 0}, "method": {"name": "r²SCAN supercell, relaxed in a fixed cell", "program": "dft", "known_error": "In 25 pure metals the vacancy's energy was 0.3 eV from the measured one on average and up to 1.1 eV off, and five vacancies other than O's in compounds with a gap were 0.2 to 1.1 eV too low; no alloy or metallic compound was checked, and of magnetic compounds only two oxides, whose O vacancies were 0.3 and 0.9 eV too high."}, "notes": ["It is in a supercell of 80 atoms that repeats every 10.7 Å.", "In the compound the chemical potential of La is at most its element's, and wherever it is lower, the vacancy costs less by as much.", "Only the neutral defect was calculated, though in a crystal with a gap a charged one may cost less.", "The remaining notes are on the crystal's structure and ground state.", "The gap in r²SCAN is typically 20 to 30% too narrow, by our tests."], "caution": "Some of these results are doubtful; see the notes after them.", "structure": {"cell": {"a": 5.368, "c": 13.11}, "sites": [["La", "6a", 0, 0, 0.25], ["Al", "6b", 0, 0, 0], ["O", "18e", 0.4704, 0, 0.25]], "relaxed_in": "r²SCAN", "starting_structure": "a measured one from the Crystallography Open Database"}, "values": {"formation_energy_with_its_atom_put_in_its_element_eV": 13.49, "the_same_with_no_atom_moved_eV": 14.55, "element_as": "double hcp La (space group P6_3/mmc)", "change_of_net_moment_muB": null}, "ground_state": {"method": "r²SCAN", "program": "dft", "energy_above_hull_meV_per_atom": 0, "magnetic_order": "none"}, "notes_on_the_results": {"notes": ["Relaxing moves the nearest atoms: 12 O by between 0.05 Å inwards and 0.23 Å outwards.", "It has a moment of 1.69 μB. This cell's electrons don't divide between the spins in whole numbers, as a lone defect's would, so its moment is unsure. The crystal's gap in r²SCAN is 4.38 eV, and the vacancy leaves 3.0 empty states about 0.1 eV above the valence band.", "Many real oxides, nitrides and halides trap a hole on one or two anions beside a cation's vacancy, and a functional without exact exchange tends to spread it. So such a vacancy's empty levels may lie much deeper in the gap, and nothing here shows that it is a shallow acceptor.", "One La lies 7.6 Å away, about as far as the supercell reaches, yet its bond to one O, which is 6.1 Å from the defect, goes from 2.53 to 2.66 Å. So the distortion may be that of the defect and its copies together, and a lone one's may differ. A learned potential (PET-OMat) gave DFT its first guess, and found no other low minimum by pushing the atoms around this vacancy. Four further starting structures for DFT had a new bond between two of the vacancy's anions. Those gave no clearly lower form. Also relaxed: the same site from a starting structure with bonded anions, 0.77 eV higher (its largest move is O's 1.15 Å and its shortest new contact is O–O at 1.51 Å)."]}, "run_times": {"this_property": ["The learned potential PET-OMat, relaxations of a supercell with a vacancy (79 atoms, 1 defect position): 95 s on 16 vCPUs (AMD EPYC).", "r²SCAN relaxation in a fixed cell, 7 runs (9 k-points): from 23 s (79 atoms, 5 steps) to 54 s (79 atoms, 9 steps) on 16 vCPUs (AMD EPYC), summing to 4.5 min.", "r²SCAN single point, 14 runs (79 atoms, spin-polarised): from 26 s (16 k-points) to 64 s (9 k-points) on 16 vCPUs (AMD EPYC), summing to 11 min.", "r²SCAN single point, 2 runs (10 atoms): 4 s (72 k-points) and 5 s (128 k-points) on 4 vCPUs (AMD EPYC).", "Together these used 4.4 vCPU-hours.", "Its runs, timed or not, include those on the perfect crystal, but not any shared ones behind its element's energy."]}}